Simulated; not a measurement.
{"formula": "Cs2Pb2S3", "space_group": "P2_1/c", "property": "Bader charges", "method": {"name": "r²SCAN+rVV10, with Bader's analysis of the density", "program": "our DFT code", "known_error": "In our tests on over 100 crystals, our DFT code's and VASP's mean charges of an element differed by 0.01 e in the median, and by about 0.3 e at most, in perchlorates, where our DFT code's match a calculation with all the electrons."}, "notes": ["Sites are numbered by element in the order of the structure's list, and are given only where an element's atoms differ by 0.05 e or more.", "A Bader charge is not an oxidation state: in a salt it's usually smaller, and in an alloy it also counts how the atoms share the space.", "Our own script averages the atoms' charges, and gives any maximum of the density on a bond between two like atoms of a non-metal or metalloid to those atoms.", "The values leave out spin–orbit coupling.", "The remaining notes are on the crystal's structure and ground state.", "Without spin–orbit coupling, the gap in r²SCAN+rVV10 of a compound of Pb, Bi or Po can be far wider than the real one, as it is in PbTe and Bi₂Te₃.", "With spin–orbit coupling a gap in r²SCAN+rVV10 is usually too narrow, so it needn't be nearer the real one than the gap without."], "caution": "The crystal's structure or ground state is in some doubt; see the notes after the results.", "structure": {"cell": {"a": 7.287, "b": 8.378, "c": 8.214, "beta": 100.84}, "sites": [["Cs", "4e", 0.189, 0.1449, 0.387], ["Pb", "4e", 0.3161, 0.661, 0.4783], ["S", "2a", 0, 0, 0], ["S", "4e", 0.4469, 0.032, 0.7694]], "relaxed_in": "r²SCAN+rVV10", "starting_structure": "a calculated one from the Open Quantum Materials Database"}, "values": {"mean_charges_e": {"Cs": 0.79, "Pb": 0.86, "S": -1.1}, "charges_of_unlike_sites_e": {"S1": -1.17, "S2": -1.06}, "mean_basin_volumes_Å3": {"Cs": 39.0, "Pb": 32.3, "S": 34.5}}, "ground_state": {"method": "r²SCAN+rVV10", "program": "our DFT code", "energy_above_hull_meV_per_atom": 10, "magnetic_order": "none"}, "notes_on_the_results": {"notes": ["The remaining notes are on the crystal's structure and ground state.", "Another structure of this formula, one from our own calculations in space group C2/c, lies 8 meV per atom below the crystal."]}, "run_times": {"this_property": ["Our DFT code, r²SCAN+rVV10 single point with Bader charges (14 atoms, 90 k-points): 10 s on 16 vCPUs (AMD EPYC)."]}}